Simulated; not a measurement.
{"formula": "AcAgTeSe", "space_group": "R-3m", "property": "electric field gradients and quadrupole couplings", "method": {"name": "r²SCAN+rVV10", "program": "dft", "known_error": "In our tests on 74 crystals, 83 quadrupole couplings of various elements lay typically 10% from the measured ones, and within 25% four times in five, though small ones can be far off."}, "notes": ["The gradients are for atoms at rest. Vzz is the tensor's principal value of largest size.", "Spin–orbit coupling is left out, which can move the gradients at and beside Te. In our tests it moved some heavy elements' by next to nothing, and Bi's in Bi₂Se₃ by over half.", "We haven't compared a gradient at Ac with measurement, so the known error doesn't cover it.", "The remaining notes are on the crystal's structure and ground state.", "r²SCAN+rVV10 puts Cu's and Ag's filled d levels too high, so such a compound's gap is typically 0.6 to 1.1 eV too narrow, and can close.", "With spin–orbit coupling a gap in r²SCAN+rVV10 is usually too narrow, so it needn't be nearer the real one than the gap without."], "values": {"sites": {"Ag": {"Vzz_1e21_V_per_m2": -0.38, "asymmetry": 0.0}, "Ac": {"Vzz_1e21_V_per_m2": 11.9, "asymmetry": 0.0, "Vzz_axis": "along c (towards a neighbouring Se)"}, "Te": {"Vzz_1e21_V_per_m2": -9.88, "asymmetry": 0.0}, "Se": {"Vzz_1e21_V_per_m2": 0.62, "asymmetry": 0.0}}}, "structure": {"cell": {"a": 4.899, "c": 35.974}, "sites": [["Ag", "6c", 0, 0, 0.1972], ["Ac", "6c", 0, 0, 0.3913], ["Te", "6c", 0, 0, 0.1163], ["Se", "6c", 0, 0, 0.3028]], "relaxed_in": "r²SCAN+rVV10", "starting_structure": "a calculated one from the Alexandria database"}, "ground_state": {"method": "r²SCAN+rVV10", "program": "dft", "energy_above_hull_meV_per_atom": 59, "magnetic_order": "none"}, "run_times": {"this_property": ["r²SCAN+rVV10 single point with electric field gradients (8 atoms, 200 k-points): 52 s on 4 vCPUs (Intel Xeon)."]}}